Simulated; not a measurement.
{"formula": "BaCuV2O7", "space_group": "Pnma", "property": "effective masses", "method": {"name": "r²SCAN without spin–orbit coupling or phonons, as the bare bands' conductivity masses, averaged over each edge's carriers at 300 K", "program": "The DFT code and BoltzTraP2 26.3.1", "known_error": "We have no test on magnets or on bands as narrow as its electrons' and holes', whose masses depend strongly on the functional, and whose real carriers often hop as small polarons."}, "notes": ["A carrier's mass is the harmonic mean over directions.", "The distance to the next band is the least at one k-point, among the states within 0.1 eV of the edge.", "A density-of-states mass is that of one band with both spins which would hold as many carriers.", "The moments are held in their order, which a real crystal may have lost at 300 K. Another order, even of nearly the same energy, can halve or double a heavy mass.", "Values are capped at 50 mₑ. A heavier mass is only rough, and the interpolation's noise can make it far too light.", "Coordinates of k are in the reciprocal axes of the conventional cell.", "The remaining notes are on the crystal's structure and ground state.", "r²SCAN can choose the wrong magnetic order, or give one to a crystal that really has none."], "caution": "Some of these results are doubtful; see the notes after them.", "values": {"electron_mass_mₑ": 9.1, "electron_masses_by_direction_mₑ": {"along b": 4.5, "along c": 9.6, "along a": "over 50"}, "electron_density_of_states_mass_mₑ": 6.5, "effective_density_of_conduction_states_at_300_K_per_cm3": 4.2e+20, "conduction_bottom_at": "Γ", "distance_to_the_next_conduction_band_of_its_spin_eV": 0.0, "distance_to_the_conduction_bottom_of_the_other_spin_eV": 1.22, "hole_mass_mₑ": 27, "hole_masses_by_direction_mₑ": {"along b": 13, "along c": 36, "along a": "over 50"}, "hole_density_of_states_mass_mₑ": 16, "effective_density_of_valence_states_at_300_K_per_cm3": 1.6e+21, "valence_top_at": "near k = (0, 0.4, 0)", "distance_to_the_next_valence_band_of_its_spin_eV": 0.0, "distance_to_the_valence_top_of_the_other_spin_eV": 0.18}, "structure": {"cell": {"a": 15.068, "b": 5.494, "c": 7.483}, "sites": [["Ba", "4c", 0.2009, 0.25, 0.1171], ["Cu", "4c", 0.1328, 0.25, 0.6143], ["V", "4c", 0.3941, 0.25, 0.8568], ["V", "4c", 0.4097, 0.25, 0.3862], ["O", "4c", 0.0174, 0.25, 0.1396], ["O", "4c", 0.374, 0.25, 0.6185], ["O", "4c", 0.4965, 0.25, 0.9192], ["O", "8d", 0.142, 0.4995, 0.7976], ["O", "8d", 0.1622, 0.4996, 0.4372]], "relaxed_in": "r²SCAN", "starting_structure": "a measured one from the Crystallography Open Database"}, "ground_state": {"method": "r²SCAN", "program": "dft", "energy_above_hull_meV_per_atom": 0, "magnetic_order": "ferromagnetic", "kind_of_order_is_decided_in_this_method": false}, "notes_on_the_results": {"notes": ["Electrons, whose edge lies at Γ: 4.46 mₑ along b, 9.57 along c and 2300 along a, with a harmonic mean of 9.11. Their density-of-states mass, that of one band with both spins which would hold as many carriers as all their valleys do, is 6.53 mₑ. Two bands of one spin meet at the edge. The other spin's edge lies about 1.22 eV higher.", "Holes, whose edge lies at a point near k = (0, 0.4, 0): 13.4 mₑ along b, 35.9 along c and 150 along a, with a harmonic mean of 27.4. Their density-of-states mass, that of one band with both spins which would hold as many carriers as all their valleys do, is 16.3 mₑ. At the edge's own wavevector, the next band of its spin lies 0.02 eV lower. Among the states within 0.1 eV of the edge, that vertical distance falls to zero. The other spin's edge lies about 0.18 eV lower.", "HSE06 puts the valence top at zone-boundary point k = (0, 0, 0.5), so the holes' masses may differ from these.", "The gap of these bands, 1.40 eV, is well under HSE06's, 3.67, but HSE06 can overstate the gaps of such compounds, so either may be the nearer.", "The remaining notes are on the crystal's structure and ground state.", "The magnetic order is undecided, since the lowest states are too close to rank with confidence.", "Without a U, the gap in r²SCAN of a compound with moments on an open d shell can be several times too narrow."]}, "run_times": {"this_property": ["r²SCAN single point with band energies, 8 runs (44 atoms, 64 k-points, spin-polarised): from 43 s (bands at 1 k-point) to 3.4 min (bands at 160 k-points) on 16 vCPUs (AMD EPYC), summing to 18 min.", "BoltzTraP2, band interpolation and Boltzmann transport (44 atoms, 12 bands, 142 irreducible k-points): 3 s on 4 vCPUs (AMD EPYC).", "Together these used 4.7 vCPU-hours."]}}